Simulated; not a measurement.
{"formula": "BaBr2", "space_group": "Pnma", "property": "relaxed structure and ground state", "method": {"name": "LAK", "program": "VASP 6.6.1", "in_general": "The crystal is relaxed with density functional theory in VASP, a plane-wave PAW code, using LAK, a meta-GGA functional, with spin. DFT starts from a learned potential's guess (PET-MAD or PET-OMat) where that lies near the starting structure, and from the starting structure too where the guess goes far. A few collinear magnetic orders are tried wherever a moment survives, and the relaxation keeps the starting symmetry unless such an order lowers it. All this is at 0 K, for perfectly ordered crystals, without zero-point energy, spin–orbit coupling, a Hubbard U or long-range dispersion forces. VASP gives the energies, forces and stresses, and our own optimiser moves the atoms and the cell, with the stress corrected for the finite cutoff."}, "values": {"volume_Å3_per_atom": 35.37, "density_g_per_cm3": 4.65, "formation_energy_eV_per_atom": -2.53, "band_gap_eV": 4.88, "least_direct_gap_eV": 4.88, "magnetic_order": "none"}, "structure": {"cell": {"a": 8.393, "b": 5.023, "c": 10.068}, "sites": [["Ba", "4c", 0.2483, 0.25, 0.1175], ["Br", "4c", 0.0271, 0.25, 0.8313], ["Br", "4c", 0.1431, 0.25, 0.4292]], "relaxed_in": "LAK", "starting_structure": "a measured one from the Crystallography Open Database", "before_relaxation": {"space_group": "Pnma", "cell": {"a": 8.276, "b": 4.956, "c": 9.919}, "sites": [["Ba", "4c", 0.2447, 0.25, 0.1149], ["Br", "4c", 0.0284, 0.25, 0.8401], ["Br", "4c", 0.1422, 0.25, 0.4272]]}}, "measured": ["Measured at an unlisted temperature: a = 8.276 Å, b = 4.956 Å and c = 9.919 Å (Brackett et al., Journal of Physical Chemistry 67, 2132, 1963; COD 1527183). The relaxed volume is 4.3% larger. In the measured cell, the relaxed fractional coordinates put every atom within 0.09 Å of its measured place."], "notes_on_the_results": {"notes": ["Relaxed BaBr₂: space group Pnma, 12 atoms in the primitive cell, 35.37 Å³ per atom, 4.65 g/cm³", "Neighbours: Ba has 9 Br at 3.26 to 3.81 Å. Br1 has 5 Ba (1 at 3.43, 2 at 3.45 and 2 at 3.81 Å). Br2 has 4 Ba (1 at 3.26, 2 at 3.28 and 1 at 3.35 Å).", "Formation energy: −2.530 eV per atom, from bcc Ba (space group Im-3m) and solid Br₂ (space group Cmce).", "Magnetism: no moments survive from a start with parallel spins.", "Band gap (LAK): 4.88 eV, direct, at Γ."]}, "run_times": {"this_calculation": ["VASP, LAK single point (12 atoms, 12 k-points, spin-polarised, light settings): 3.8 min on 4 vCPUs (AMD EPYC).", "The learned potential PET-OMat, finite-difference Hessian to precondition DFT's relaxation, 3 runs (12 atoms): 10 to 12 s each on 4 vCPUs (AMD EPYC), summing to 33 s.", "VASP, LAK relaxation, 2 runs (12 atoms, 12 k-points): 5.8 min (3 steps) and 7.4 min (4 steps) on 4 vCPUs (AMD EPYC).", "VASP, LAK relaxation (12 atoms, 54 k-points, 3 steps): 4.4 min on 16 vCPUs (AMD EPYC).", "VASP, LAK single point with band energies (12 atoms, 24 k-points, bands at 67 k-points): 18 min on 4 vCPUs (AMD EPYC).", "Together these used 3.5 vCPU-hours."]}}